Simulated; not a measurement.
{"formula": "Ti3CuGa2", "space_group": "P4/mmm", "property": "plasma frequency and Fermi velocity", "method": {"name": "r²SCAN", "program": "The DFT code and BoltzTraP2 26.3.1", "known_error": "In our tests on 28 metals, its plasma frequencies missed the measured ones by 13% in the median and were mostly too high, most of all in the magnets Fe and FeSn, at 1.7 and 2.6 times the measured."}, "notes": ["BoltzTraP2 interpolated the bands from 4930 irreducible k-points. The sums over the Fermi surface are at 300 K, without spin–orbit coupling, averaged over magnetic domains. The plasma frequency is Drude's, unscreened. All electrons are taken to have one mean free path λ, which isn't calculated. Correlations that make electrons heavier are left out.", "These are the figures of the magnetic order that is given, and can change much with that order.", "The remaining notes are on the crystal's structure and ground state.", "r²SCAN can give a metal moments that are too large, or that the real one lacks, and can choose the wrong order."], "caution": "The crystal's structure or ground state is in some doubt; see the notes after the results.", "structure": {"cell": {"a": 2.787, "c": 11.629}, "sites": [["Ti", "1a", 0, 0, 0], ["Ti", "2g", 0, 0, 0.342], ["Cu", "1d", 0.5, 0.5, 0.5], ["Ga", "2h", 0.5, 0.5, 0.1703]], "relaxed_in": "r²SCAN", "starting_structure": "a calculated one from the Alexandria database"}, "values": {"plasma_frequency_eV": 3.13, "rms_fermi_velocity_1e5_m_per_s": 3.46, "resistivity_times_mean_free_path_1e-16_ohm_m2": 18.6, "lowest_plasma_frequency_eV": 2.95, "highest_plasma_frequency_eV": 3.21, "resistivity_times_mean_free_path_along_best_axis_1e-16_ohm_m2": 17.8, "resistivity_times_mean_free_path_along_worst_axis_1e-16_ohm_m2": 20.5}, "ground_state": {"method": "r²SCAN", "program": "dft", "energy_above_hull_meV_per_atom": 48, "magnetic_order": "antiferromagnetic", "kind_of_order_is_decided_in_this_method": false}, "notes_on_the_results": {"notes": ["The plasma frequency is 3.21 eV in the ab plane and 2.95 along c, with a root mean square of 3.13. On their own k-mesh, these sums have 0.47 states per eV and atom at the Fermi level.", "The resistivity times λ is 17.8 × 10⁻¹⁶ Ω m² in the ab plane and 20.5 along c, with a harmonic mean of 18.6.", "The remaining notes are on the crystal's structure and ground state.", "Another structure of this formula, one from Alexandria in space group Cmmm, lies 25 meV per atom below the crystal.", "The magnetic order is undecided, since the lowest states are too close to rank with confidence.", "In its magnetic order, a distortion strains the crystal by up to 0.5% and shifts atoms by up to 0.02 Å, which is averaged out in the structure that is given."]}, "run_times": {"this_property": ["r²SCAN single point with band energies, 28 runs (24 atoms, 512 k-points, spin-polarised): from 79 s (bands at 48 k-points) to 13 min (bands at 320 k-points) on 16 vCPUs, summing to 91 min.", "BoltzTraP2, band interpolation and Boltzmann transport, 5 runs (24 atoms): from 4 s (24 bands, 48 irreducible k-points) to 33 s (28 bands, 1,836 irreducible k-points) on 4 vCPUs (AMD EPYC), summing to 57 s.", "BoltzTraP2, band interpolation and Boltzmann transport (24 atoms, 28 bands, 4,930 irreducible k-points): 90 s on 32 vCPUs (Intel Xeon).", "Together these used 25 vCPU-hours."]}}